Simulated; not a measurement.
{"formula": "La5Zn2Sb", "space_group": "I4/mcm", "property": "a calculation that gave no result", "of": {"calculation": "magnetocrystalline anisotropy", "settings": {"functional": "r2SCAN", "self-consistent": false}}, "method": {"name": "magnetocrystalline anisotropy, for the crystal as relaxed in r²SCAN", "program": "dft"}, "caution": "The crystal's structure or ground state is in some doubt; see the notes after the results.", "structure": {"cell": {"a": 8.67, "c": 13.109}, "sites": [["La", "4c", 0, 0, 0], ["La", "16l", 0.1562, 0.6562, 0.1445], ["Zn", "8h", 0.3607, 0.8607, 0], ["Sb", "4a", 0, 0, 0.25]], "relaxed_in": "r²SCAN", "starting_structure": "a calculated one from the Alexandria database"}, "ground_state": {"method": "r²SCAN", "program": "dft", "energy_above_hull_meV_per_atom": 26, "magnetic_order": "ferromagnetic"}, "notes_on_the_results": {"notes": ["The anisotropy is not settled, since the spins' response to spin–orbit coupling could not be solved.", "The remaining notes are on the crystal's structure and ground state.", "DFT often gives a metal weak moments that the real one lacks, so this one's may not be real."]}, "run_times": {"this_calculation": ["r²SCAN single point with force-theorem magnetic anisotropy, stopped by an error, 2 runs (16 atoms, 75 k-points, spin-polarised): 41 s to 2.0 min each on 16 vCPUs (AMD EPYC)."]}}